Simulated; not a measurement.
{"formula": "CuCmS2", "space_group": "P2_1/c", "property": "refractive index and optical absorption", "method": {"name": "r²SCAN by independent particles, moved to HSE06's gap, without excitons, local fields, phonons or spin–orbit coupling", "program": "dft", "known_error": "We have no test on magnets, and in our tests on 54 other crystals with direct gaps over 1.2 eV, it missed the refractive index measured below the gap by 3% on average."}, "notes": ["In a magnet one shift for all transitions is crude, and those within an ion's own shell, which colour many such crystals, are missing. If p, d or f levels of Cm form a band edge, spin–orbit coupling mixes them, which can shrink the spread between polarisations. r²SCAN misplaces the f levels of Cm, so the transitions from or to them are unreliable.", "The onsets share the error of HSE06's gap. We have no test on such magnets, and in our tests on four magnetic dioxides of actinides HSE06 missed the measured gap by 0.3 eV on average.", "The remaining notes are on the crystal's structure and ground state.", "Nearly all the compounds of Cm from which the hull is built are copies of like elements' compounds, so a missing competing phase is likelier than usual.", "The gap in r²SCAN is typically 20 to 30% too narrow, by our tests.", "r²SCAN can choose the wrong magnetic order, or give one to a crystal that really has none."], "structure": {"cell": {"a": 6.463, "b": 7.107, "c": 6.799, "beta": 97.69}, "sites": [["Cu", "4e", 0.079, 0.1578, 0.0538], ["Cm", "4e", 0.3082, 0.5513, 0.1982], ["S", "4e", 0.0879, 0.6155, 0.7781], ["S", "4e", 0.4178, 0.2259, 0.0021]], "relaxed_in": "r²SCAN", "starting_structure": "a guess, made by putting other elements into another crystal's structure, with its cell estimated from like compounds, by learned potentials and a fit to DFT's volumes"}, "values": {"refractive_index_at_long_wavelengths": 2.88, "electronic_permittivity": 8.29, "refractive_index_at_589_nm": 3.25, "refractive_index_at_589_nm_by_polarisation": {"along a": 3.13, "along b": 3.29, "perpendicular to the ab plane": 3.32}, "birefringence_at_long_wavelengths": 0.092, "birefringence_at_589_nm": 0.194, "abbe_number": null, "onset_of_direct_absorption_at_1_per_μm_eV": 2.24, "onset_above_band_gap_eV": 0.04, "onset_of_direct_absorption_at_10_per_μm_eV": 2.74, "direct_absorption_at_589_nm_per_μm": 0, "efficiency_of_an_ideal_solar_cell_0.5_μm_thick_by_direct_absorption_percent": 17.3}, "ground_state": {"method": "r²SCAN", "program": "dft", "energy_above_hull_meV_per_atom": 0, "magnetic_order": "antiferromagnetic"}, "notes_on_the_results": {"notes": ["Every transition is moved up by 0.67 eV, which makes the least direct gap 2.19 eV, as in HSE06. That is also its band gap.", "The transition across r²SCAN's least direct gap, at Γ, is allowed: its Kane energy 2|p|²/m is 1.38 eV, as a mean over polarisations.", "Some polarisation reaches 1 per μm at 2.19 eV, and at 2.63 eV all of them do, a spread of 0.44 eV. The first polarisation lies at 35° from c and the last at 26° from a, 89° apart.", "Up to 9 eV, the mean ε₂, smoothed by 0.1 eV, has peaks of 9.1 at 3.5 eV and 8.6 at 6.4 eV.", "The mean index rises by 0.3762 from 656 to 486 nm, for an Abbe number of 6.0, which doesn't count, since the crystal absorbs at or near those wavelengths.", "Sunlight (AM1.5G) offers 10.7 mA/cm² above the band gap of 2.19 eV, of which a film 500 nm thick on a mirror, with no reflection at its front, absorbs 9.9. With only the radiative loss of a perfect absorber with that gap, a film's efficiency would be 17.3%."]}, "run_times": {"this_property": ["HSE06 single point with band energies (16 atoms, 24 k-points, bands at 6 k-points, spin-polarised): 9.3 min on 16 vCPUs (Intel Xeon).", "r²SCAN single point with independent-particle optics, 2 runs (16 atoms, 126 k-points, spin-polarised): 3.8 min (1 k-point for the optics, 74 empty bands) and 37 min (109 empty bands, k·p interpolation between the k-points) on 16 vCPUs (Intel Xeon).", "Together these used 13 vCPU-hours."]}}